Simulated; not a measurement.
{"formula": "Y2Co2In", "space_group": "Immm", "property": "magnetic ground state among collinear orders", "method": {"name": "r²SCAN", "program": "dft", "known_error": "On metals of V to Ni other than oxides and halides in our tests, it told rightly whether a magnet has a net moment or is an antiferromagnet in 82 of 96, made strong magnets' net moments 14% too large on average, and gave moments to 13 of 22 that have no magnetic order. Its competing phases and elements may have used any of our builds. Put on one zero, their energies agreed within 0.13 meV per atom in nine of ten, but about one magnetic run in fifty ended in another state."}, "notes": ["The moments are spins alone, and a site's is that within a sphere whose radius is about 0.4 of its atom's shortest bond.", "Moments that are too large can reverse the polarisation's sign, as they do in iron.", "r²SCAN puts the magnetic metals Cr, Fe and Co too low in energy beside many of their compounds, so one that has been made can seem unstable, most of all where that element is among its competing phases.", "In our tests r²SCAN made most magnetic metals' net moments too large, a few by over half. A weak moment can be several times too large, and even a large one may not be real."], "caution": "Some of these results are doubtful; see the notes after them.", "structure": {"cell": {"a": 4.278, "b": 5.71, "c": 8.437}, "sites": [["Y", "4i", 0, 0, 0.2953], ["Co", "4g", 0, 0.3072, 0], ["In", "2b", 0, 0.5, 0.5]], "relaxed_in": "r²SCAN", "starting_structure": "a guess, made by putting other elements into another crystal's structure, and relaxing or resizing it with learned potentials"}, "values": {"magnetic_order": "ferromagnetic", "kind_of_order_is_decided_in_this_method": false, "net_moment_μB_per_formula_unit": 1.99, "magnetisation_T": 0.22, "site_moments_μB": {"Y": -0.23, "Co": 1.6}, "spin_polarisation_at_fermi_level_percent": -47, "list_of_orders": [{"order": "parallel spins", "energy_meV_per_magnetic_atom": 0}, {"order": "spins opposed in none of the Co–Co pairs at 2.20 Å, none at 3.51 Å, none at 4.28 Å and half at 4.77 Å", "energy_meV_per_magnetic_atom": 12.2}, {"order": "spins opposed in none of the Co–Co pairs at 2.20 Å, all at 3.51 Å, all at 4.28 Å and half at 4.77 Å", "energy_meV_per_magnetic_atom": 13.6}, {"order": "spins opposed in none of the Co–Co pairs at 2.20 Å, none at 3.51 Å, none at 4.28 Å and all at 4.77 Å", "energy_meV_per_magnetic_atom": 16.8}, {"order": "spins opposed in all of the Co–Co pairs at 2.20 Å, none at 3.51 Å, none at 4.28 Å and half at 4.77 Å (0.7 μB on Co)", "energy_meV_per_magnetic_atom": 144}]}, "ground_state": {"method": "r²SCAN", "program": "dft", "energy_above_hull_meV_per_atom": 98}, "notes_on_the_results": {"notes": ["By their coarse meshes of k-points, the list's energies can be several meV off.", "The polarisation is averaged over about 0.1 eV, and is negative since it favours the minority spin.", "Another structure of this formula, one built by analogy with a form of Y₂Ni₂In, in space group Cmmm, lies 85 meV per atom below the crystal.", "The magnetic order is undecided, since the lowest states are too close to rank with confidence. One of them has opposed spins and no net moment, and the values are for another.", "This is the lowest state found from 12 collinear starts. The list's distances and energies, per Co, are from rougher runs with fewer k-points, on the structure relaxed from parallel spins. With the two compared states relaxed and with the full k-points, the best other state (spins opposed in none of the pairs at 2.20 Å, all at 3.51 Å, all at 4.28 Å and half at 4.77 Å) lies 3.2 meV per Co higher. The list leaves out further states, from +26 up.", "The best other state, which lay at +13.6 meV per Co in the rougher runs, has relaxed into a structure that differs from the ground state's by a strain of up to 2.3% and shifts of up to 0.03 Å. A start with parallel spins that is relaxed from there reaches no clearly lower form."]}}